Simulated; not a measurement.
{"formula": "TeClF3", "space_group": "P4_1", "property": "Bader charges", "method": {"name": "r²SCAN+rVV10, with Bader's analysis of the density", "program": "our DFT code", "known_error": "In our tests on over 100 crystals, our DFT code's and VASP's mean charges of an element differed by 0.01 e in the median, and by about 0.3 e at most, in perchlorates, where our DFT code's match a calculation with all the electrons."}, "notes": ["Sites are numbered by element in the order of the structure's list, and are given only where an element's atoms differ by 0.05 e or more.", "A Bader charge is not an oxidation state: in a salt it's usually smaller, and in an alloy it also counts how the atoms share the space.", "Our own script averages the atoms' charges, and gives any maximum of the density on a bond between two like atoms of a non-metal or metalloid to those atoms.", "The values leave out spin–orbit coupling.", "The remaining notes are on the crystal's structure and ground state.", "In a crystal of molecules, the gap in r²SCAN+rVV10 was typically 35 to 45% narrower than by G₀W₀ in our tests.", "With spin–orbit coupling a gap in r²SCAN+rVV10 is usually too narrow, so it needn't be nearer the real one than the gap without."], "caution": "The crystal's structure or ground state is in some doubt; see the notes after the results.", "structure": {"cell": {"a": 5.721, "c": 13.331}, "sites": [["Te", "4a", 0.1753, 0.2822, 0], ["Cl", "4a", 0.1521, 0.6298, 0.0883], ["F", "4a", -0.0185, 0.8703, 0.6208], ["F", "4a", 0.1344, 0.6932, 0.4583], ["F", "4a", 0.24, 0.469, 0.8799]], "relaxed_in": "r²SCAN+rVV10", "starting_structure": "a calculated one from the Alexandria database"}, "values": {"mean_charges_e": {"Te": 2.57, "Cl": -0.44, "F": -0.71}, "charges_of_unlike_sites_e": {"F1": -0.74, "F2": -0.67, "F3": -0.73}, "mean_basin_volumes_Å3": {"Te": 17.4, "Cl": 32.8, "F": 16.1}}, "ground_state": {"method": "r²SCAN+rVV10", "program": "our DFT code", "energy_above_hull_meV_per_atom": 50, "magnetic_order": "none"}, "notes_on_the_results": {"notes": ["The basins leave out 10% of the cell, where the density is under 0.001 electrons per bohr³.", "The remaining notes are on the crystal's structure and ground state.", "The crystal's relaxation moved far from the starting structure."]}, "run_times": {"this_property": ["Our DFT code, r²SCAN+rVV10 single point with Bader charges (20 atoms, 100 k-points): 22 s on 16 vCPUs (Intel Xeon)."]}}